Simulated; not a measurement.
{"formula": "BaSrNiRh", "space_group": "R3m", "property": "orbital make-up of the electronic states", "method": {"name": "r²SCAN+rVV10, with Löwdin's projections of the states", "program": "our DFT code", "known_error": "In our tests on 61 crystals, our DFT code and VASP agreed within 0.05 eV on a centre and 1 point on a share nine times in ten, but another choice of orbitals often changes a share by 10 to 60% of itself, and typically moves a centre by 0.1 eV, or by 0.3 for an early metal's d and 0.7 for a metal's p."}, "notes": ["Our DFT code projects the states on free atoms' orbitals, made orthogonal by Löwdin's method, and our own script averages over energy, so counts and shares are approximate.", "A shell's centre is the mean energy of the middle 80% of its filled states, over all its element's atoms, and its marks are the means around their 10% and 90% points. Its count includes its share of the bonds, so a formally empty shell has one too.", "Energies are from the Fermi level, and states are counted down to −12 eV, or −17 for Ba 5p. A shell may have gaps between its marks, so its centre is a mean and needn't be a level. Weight in a distant band can pull a mark far out, and the centre too.", "Densities of states are of both spins, and are converged to about 5%, except beside narrow peaks and in dips. Those at the Fermi level are averaged over about 0.1 eV, so beside a steep edge they take in its tail.", "The rest of the states lies in shells that aren't named, such as most elements' outer s, or in no orbital, as between the atoms. Most metals' empty p shells aren't projected on, so their neighbours' counts and shares take in part of that weight.", "The empty d shells of Ba and Sr are projected on for the shares, and not for the counts.", "The d shells of Ba and Sr are wide enough to take in part of the neighbours' states, so their weight at the Fermi level can be too high.", "These states are calculated without spin–orbit coupling, which would split Ba 5p."], "caution": "The crystal's structure or ground state is in some doubt; see the notes after the results.", "values": {"filled_shells": {"Ba 5p": {"electrons_per_atom": 6.0, "centre_eV": -13.65, "lower_mark_eV": -13.9, "upper_mark_eV": -13.5}, "Ni 3d": {"electrons_per_atom": 9.0, "centre_eV": -1.39, "lower_mark_eV": -2.7, "upper_mark_eV": -0.3}, "Rh 4d": {"electrons_per_atom": 8.8, "centre_eV": -2.0, "lower_mark_eV": -3.1, "upper_mark_eV": -0.4}}, "states_at_the_fermi_level_per_eV_per_atom": 0.59, "mean_states_per_eV_per_atom_in_ranges_from_the_fermi_level": {"−1.5 to 0 eV": 1.76, "−0.3 to 0 eV": 1.73, "0 to 0.3 eV": 0.39, "0 to 1.5 eV": 0.72}, "shares_at_the_fermi_level_percent": {"Ni 3d": 31, "Rh 4d": 27, "Ba 5d": 13, "Sr 4d": 11, "the rest": 18}, "states_at_the_fermi_level_per_eV_per_atom_of_its_element": {"Ba 5d": 0.3, "Sr 4d": 0.26, "Ni 3d": 0.73, "Rh 4d": 0.64}}, "structure": {"cell": {"a": 4.221, "c": 24.45}, "sites": [["Ba", "3a", 0, 0, 0], ["Sr", "3a", 0, 0, 0.1627], ["Ni", "3a", 0, 0, 0.7513], ["Rh", "3a", 0, 0, 0.4169]], "relaxed_in": "r²SCAN+rVV10", "starting_structure": "a calculated one from the Alexandria database"}, "ground_state": {"method": "r²SCAN+rVV10", "program": "our DFT code", "energy_above_hull_meV_per_atom": 7, "magnetic_order": "ferromagnetic", "kind_of_order_is_decided_in_this_method": false}, "notes_on_the_results": {"notes": ["Within 1.5 eV of the Fermi level the density of states, per eV and atom and averaged over about 0.1 eV, is highest (2.68) at −1.20 eV. It stays above half of that from −1.43 to −0.83 eV. Within 1.5 eV of the Fermi level it is lowest (0.39) at +0.15 eV.", "The remaining notes are on the crystal's structure and ground state.", "The magnetic order is undecided, since a rougher run with opposed spins, which are slight within the atomic spheres, ended near or below parallel spins and wasn't followed up. DFT often gives a metal weak moments that the real one lacks, so this one's may not be real."]}, "run_times": {"this_property": ["Our DFT code, r²SCAN+rVV10 single point with density of states, 4 runs (4 atoms, 10×10×10 k-mesh, 18×18×18 k-mesh for the density of states, spin-polarised): 75 s to 1.9 min each on 16 vCPUs (AMD EPYC), summing to 6.2 min.", "Of these, the runs added for the analysis of the shells (methods run: r²SCAN+rVV10) used 53 vCPU-minutes.", "Of these, the runs added for the analysis of the Fermi level (methods run: r²SCAN+rVV10) used 46 vCPU-minutes.", "A calculation may also rest on runs that weren't added for it."]}}